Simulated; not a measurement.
{"formula": "TaW", "space_group": "Imma", "property": "Raman spectrum", "method": {"name": "harmonic modes at Γ, from force constants by perturbation theory in r²SCAN", "program": "The DFT code, with our own scripts for the modes and their symmetries", "known_error": "In our tests on 8 metals, half of 23 measured Raman lines were met within 2.1%, but three were 13 to 15% off."}, "notes": ["The lines' areas aren't calculated.", "The k-points can move a metal's low modes far: in our tests a denser mesh raised one by half in one metal, and made a large imaginary one real in another.", "The values leave out spin–orbit coupling."], "caution": "Some of these results are doubtful; see the notes after them.", "structure": {"cell": {"a": 3.219, "b": 4.527, "c": 9.244}, "sites": [["Ta", "4e", 0, 0.25, 0.12], ["W", "4e", 0, 0.25, 0.6306]], "relaxed_in": "r²SCAN", "starting_structure": "a calculated one from the Open Quantum Materials Database"}, "values": {"lines_allowed_by_symmetry": 6, "strongest_line_cm-1": null, "strongest_line_percent_of_area": null, "strongest_line_efficiency_1e-9_per_cm_per_sr": null, "total_efficiency_1e-9_per_cm_per_sr": null, "lines": [{"frequency_cm-1": 135, "symmetry": "B3g", "kinetic_energy_and_motion": "W 51%, Ta 49%"}, {"frequency_cm-1": 151, "symmetry": "B2g", "kinetic_energy_and_motion": "Ta 57%, W 43%"}, {"frequency_cm-1": 167, "symmetry": "Ag", "kinetic_energy_and_motion": "Ta 62%, W 38%"}, {"frequency_cm-1": 177, "symmetry": "B2g", "kinetic_energy_and_motion": "W 57%, Ta 43%"}, {"frequency_cm-1": 198, "symmetry": "B3g", "kinetic_energy_and_motion": "Ta 51%, W 49%"}, {"frequency_cm-1": 202, "symmetry": "Ag", "kinetic_energy_and_motion": "W 62%, Ta 38%"}], "optical_modes_by_where_symmetry_allows_them": {"Raman": "2Ag + 2B2g + 2B3g", "infrared": "B1u + B2u + B3u"}}, "ground_state": {"method": "r²SCAN", "program": "dft", "energy_above_hull_meV_per_atom": 0, "magnetic_order": "none"}, "notes_on_the_results": {"notes": ["In r²SCAN the crystal has no gap, so any laser would be in resonance.", "A separate calculation of its harmonic spectrum, by frozen waves, found no imaginary mode at its own wavevectors."]}, "run_times": {"this_property": ["r²SCAN DFPT Γ-point phonons with their ground state (4 atoms, 3,000 k-points): 3.7 min on 16 vCPUs (AMD EPYC)."]}}